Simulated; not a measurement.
{"formula": "AgInHfTe3", "space_group": "P2_1/m", "property": "spin–orbit splittings at the band edges", "method": {"name": "r²SCAN with spin–orbit coupling", "program": "dft", "known_error": "In our tests on 11 semiconductors with no atom heavier than tellurium, r²SCAN's split-off energies were typically 5% under the measured ones (in Carrier and Wei, arXiv:cond-mat/0403409), while its gaps are usually too narrow, and its spin splittings have had only one test against measurement (Sakano et al., arXiv:1205.3005)."}, "notes": ["The bands, and so the gap, were made self-consistent with spin–orbit coupling, with no atom moved.", "The crystal has an inversion, which with time reversal keeps every level twofold, so no band's spins are split.", "Coordinates of k are in the reciprocal axes of the conventional cell.", "The remaining notes are on the crystal's structure and ground state.", "r²SCAN+rVV10 puts Cu's and Ag's filled d levels too high, so such a compound's gap is typically 0.6 to 1.1 eV too narrow, and can close."], "structure": {"cell": {"a": 8.482, "b": 4.13, "c": 10.503, "beta": 108.89}, "sites": [["Ag", "2e", 0.0727, 0.25, 0.0995], ["In", "2e", 0.2618, 0.25, 0.7923], ["Hf", "2e", 0.6993, 0.25, 0.6695], ["Te", "2e", 0.0777, 0.25, 0.3633], ["Te", "2e", 0.5585, 0.25, 0.3721], ["Te", "2e", 0.7197, 0.25, 0.9444]], "relaxed_in": "r²SCAN+rVV10", "starting_structure": "a calculated one from the Alexandria database"}, "values": {"r²SCAN_gap_without_the_coupling_eV": 0.26, "r²SCAN_gap_with_the_coupling_eV": 0.2, "valence_top_at": "near k = (0.4, 0, −0.46)", "conduction_bottom_at": "near k = (0.13, 0, 0.13)", "valence_spin_splitting_meV": 0, "valence_spin_splitting_coefficient_α_eV_Å": 0, "conduction_spin_splitting_meV": 0, "conduction_spin_splitting_coefficient_α_eV_Å": 0}, "ground_state": {"method": "r²SCAN+rVV10", "program": "dft", "energy_above_hull_meV_per_atom": 79, "magnetic_order": "none"}, "notes_on_the_results": {"notes": ["Without the coupling, neither edge is a threefold level that lies clear of the other bands, so no split-off energy is given."]}, "run_times": {"this_property": ["r²SCAN single point, 2 runs (12 atoms): 16 s (30 k-points) and 27 s (120 k-points) on 4 vCPUs (AMD EPYC).", "r²SCAN single point with band energies, 3 runs (12 atoms, 60 k-points): from 11 s (bands at 42 k-points) to 21 s (bands at 121 k-points) on 16 vCPUs (AMD EPYC), summing to 46 s.", "r²SCAN single point with band energies, 2 runs (12 atoms, 60 k-points): 24 s (bands at 20 k-points) and 29 s (bands at 25 k-points) on 4 vCPUs (AMD EPYC).", "r²SCAN+SOC single point with band energies (12 atoms, 48 k-points, with a search for the band edges over many further k-points): 27 s on 16 vCPUs (AMD EPYC).", "Together these used 26 vCPU-minutes."]}}